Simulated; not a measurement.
{"formula": "Sr2RhIrO6", "space_group": "C2/m", "property": "magnetic ground state among collinear orders", "method": {"name": "r²SCAN", "program": "dft", "known_error": "On oxides and halides that come out as metals without a U in our tests, it told rightly whether a magnet has a net moment or is an antiferromagnet in 25 of 44, and gave moments to 32 of 38 that have no magnetic order. Its competing phases and elements may have used any of our builds. Put on one zero, their energies agreed within 0.13 meV per atom in nine of ten, but about one magnetic run in fifty ended in another state."}, "notes": ["The moments are spins alone, and a site's is that within a sphere whose radius is about 0.4 of its atom's shortest bond. That holds only a third to three quarters of a 4d or 5d ion's spin.", "A label such as O1 counts that element's sites, in the structure's order.", "Without a U, r²SCAN can turn an insulating oxide or halide with moments into a metal.", "r²SCAN can give a metal moments that are too large, or that the real one lacks, and can choose the wrong order."], "caution": "Some of these results are doubtful; see the notes after them.", "values": {"magnetic_order": "antiferromagnetic", "kind_of_order_is_decided_in_this_method": true, "net_moment_μB_per_formula_unit": 0.0, "site_moments_μB": {"Ir": [0.71, -0.71], "O1": [0.12, -0.12], "O2": [0.11, -0.11]}, "list_of_orders": [{"order": "the ground state's order (spins opposed in none of the Ir–Ir pairs at 5.51 Å, all at 5.56 Å, none at 5.58 Å and all at 5.67 Å)", "energy_meV_per_magnetic_atom": -7.6}, {"order": "spins opposed in none of the Ir–Ir pairs at 5.51 Å, none at 5.56 Å, all at 5.58 Å and all at 5.67 Å", "energy_meV_per_magnetic_atom": -3.1}, {"order": "parallel spins", "energy_meV_per_magnetic_atom": 0}, {"order": "spins opposed in all of the Ir–Ir pairs at 5.51 Å, half at 5.56 Å, half at 5.58 Å and none at 5.67 Å", "energy_meV_per_magnetic_atom": 3.1}]}, "structure": {"cell": {"a": 9.652, "b": 5.52, "c": 5.665, "beta": 125.68}, "sites": [["Sr", "4i", 0.2513, 0, 0.7442], ["Rh", "2a", 0, 0, 0], ["Ir", "2d", 0, 0.5, 0.5], ["O", "4i", 0.2537, 0, 0.1726], ["O", "8j", 0.0469, 0.2507, 0.3048]], "relaxed_in": "r²SCAN", "starting_structure": "a calculated one from the Alexandria database"}, "ground_state": {"method": "r²SCAN", "program": "dft", "energy_above_hull_meV_per_atom": 26}, "notes_on_the_results": {"notes": ["By their coarse meshes of k-points, the list's energies can be several meV off.", "Another structure of this formula, one built by analogy with a form of Ca₂RhIrO₆, in space group C2/m too but with its atoms arranged differently, lies 26 meV per atom below the crystal.", "Spins are parallel out to 5.52 Å, and opposed in all of the Ir–Ir pairs at 5.56 Å and in none at 5.58 Å.", "This is the lowest state found from 11 collinear starts. The list's distances and energies, per Ir, are from rougher runs with fewer k-points, on the structure relaxed from parallel spins. With the two compared states relaxed and with the full k-points, this state lies 9.9 meV per Ir below parallel spins. The list leaves out further states, from +7.9 up.", "Its bands and formation energy have no values with spin–orbit coupling, since the run with it ended with other moments than the run without, which may or may not be the coupling's doing.", "The sizes of their spin moments in μB with the coupling, and in brackets without it, are: Ir 0.08 (0.71).", "The ground state leaves out spin–orbit coupling, which is strong on Ir, and can change or remove the moments, and with them the order and any gap."]}}